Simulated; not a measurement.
{"material": "amorphous SiO₂/largely crystalline HfO₂ with an oxide layer of 75% Tm and 25% In", "family": "dipole layers between amorphous silica and largely crystalline hafnia", "design": {"dopant": "Tm", "codopant": "In", "share": 25}, "added_cations_1e14_per_cm2": {"In": 1.81, "Tm": 5.44}, "method": "Learned potentials made this structure. NEP89 quenched the two films, and PET-MAD relaxed them, and then, with every mass set to 25 u, melted the middle of the stack at 5000 K, held it at 3200 K for 4.5 ps, cooled it to 1400 K in 9 ps and then to 100 K, and relaxed it. r²SCAN in our DFT code at 500 eV (PAW, Γ point, dipole correction) then relaxed it for up to 12 steps, towards 0.12 eV/Å. Atoms tagged 0 stayed where the potentials put them, and those tagged 2 moved as one body. The undoped stacks' and crystalline oxides' values were calculated beforehand in our DFT code, with the same PAW files. A threshold shift is the vacuum step of a blank, which is the same stack with a layer of HfO₂, less this stack's. The learned potential is poor for open 4f shells, so it melted Lu in place of Tm, and only the DFT relaxation tells the two apart. There Tm is trivalent, with its 4f electrons held in the core, so their levels are left out of the gap.", "check_against_measurements": "This method missed its check: for six elements, differences between mean shifts were 0.32 V off, where 0.25 was allowed and predicting no change gives 0.44. That supports a large change's direction, and not its size. The other quantities are unchecked. No measured shift was compared for In. No measured shift was compared for Tm.", "limits": "There is no silicon channel, gate metal or fixed charge, and the layer was put at the interface by hand. The potentials have no explicit long-range electrostatics. PET-MAD's energies favour large dipoles more than r²SCAN's do, so it probably exaggerates differences between layers. The slab's free faces can set its gap. The melt's height is fixed by an assumed volume for each oxide, which the added thickness mostly repeats.", "note": "This is one small glass. Its step scatters from glass to glass by 0.6 to 1.2 V, depending on the layer, so only the mean of many is a prediction. A state's shares are as our DFT code divides it among the atoms, and another division would give other shares.", "caution": "Some of these results are doubtful; see the notes after them.", "zero_of_the_shifts": "The blank only adds HfO₂ to HfO₂, which should shift nothing, yet its vacuum step lies 0.26 ± 0.05 V from that of the stack with no layer, for an unknown cause. So the zero of these shifts is unsure by about that much, and those from the blank were mostly more negative than the measured ones. This layer's mean shift is negative from the blank and positive from the stack with no layer, so the calculation doesn't show which way it moves a threshold.", "threshold_shift_of_all_cells_V": {"mean": -0.171, "standard_error": 0.075, "cells": 128, "mean_from_the_stack_with_no_layer": 0.094}, "r2SCAN": {"vacuum_step_hafnia_less_silica_eV": -1.519, "slab_gap_eV": 3.623, "highest_filled_state_shares": {"O": 0.94, "Si": 0.04, "Hf": 0.0, "Tm": 0.01, "In": 0.0}, "lowest_empty_state_shares": {"O": 0.52, "Si": 0.02, "Hf": 0.1, "Tm": 0.01, "In": 0.34}, "threshold_shift_V": 0.181, "largest_force_left_eV_per_angstrom": 0.108, "dopants": {"In": {"effective_coordination_number": 5.1, "oxygen_bond_angstrom": 2.142, "share_of_its_oxygens_on_Si": 0.5, "share_of_its_oxygens_on_Hf": 0.6}, "Tm": {"effective_coordination_number": 5.73, "oxygen_bond_angstrom": 2.226, "share_of_its_oxygens_on_Si": 0.63, "share_of_its_oxygens_on_Hf": 0.44}}, "Si_O_Si_bridges": 37, "oxygens_on_one_Si": 22, "O_O_bonds": 0}, "structure_from_the_learned_potentials": {"cell_angstrom": [10.5, 10.5, 29.0], "elements": "O Si O O O O Si O O O Si O O O Si O O Si O Si O Si O O O Si O Si Si O Si Si O O O O Si O O O O O Si O O O O O Si Si Si Si O O O O O O O O Si O O Si Si Si O O Si O Si O Hf O O O Hf Hf Hf O O O Hf Hf O O O Hf Hf O O Hf O O O O Hf O O Hf Hf Hf O O O O O O Hf O Hf O O O O O Hf O Hf Hf O Hf O Hf O O O O O O Hf O Hf O O O O O Hf Hf O O O O O O Tm O Tm In O O O O Tm O O O O Tm Tm In Tm O", "tags": "10101111011001011011101010001011110111000010000100101010010000010110110022222221112212211212111112211222112221112121212121212121221122121211121111111111111111111111", "positions_angstrom": [[9.345, 7.676, 17.942], [9.276, 6.598, 9.077], [2.206, 9.148, 11.353], [2.996, 5.014, 5.36], [7.635, 3.073, 11.138], [4.642, 4.6, 15.16], [6.794, 0.598, 16.2], [10.062, 9.347, 10.452], [1.563, 6.036, 7.091], [9.13, 6.433, 10.65], [9.933, 0.263, 11.114], [9.256, 2.443, 7.644], [2.486, 1.594, 9.084], [7.076, 8.478, 14.387], [8.118, 1.306, 7.533], [8.282, 0.573, 11.327], [2.938, 5.217, 11.573], [5.619, 5.34, 8.631], [4.888, 9.413, 11.542], [3.619, 8.93, 10.621], [5.679, 9.853, 16.045], [3.418, 9.474, 7.614], [1.833, 2.909, 11.262], [8.483, 7.932, 8.558], [3.763, 0.89, 12.823], [4.455, 5.193, 6.062], [5.246, 6.572, 5.7], [1.819, 4.564, 6.427], [5.155, 0.373, 12.158], [4.248, 5.209, 7.72], [2.884, 0.659, 16.574], [1.276, 2.387, 9.846], [2.986, 3.456, 13.618], [8.462, 5.026, 12.985], [0.328, 7.123, 9.023], [3.935, 7.336, 10.513], [5.88, 8.284, 15.439], [0.786, 4.636, 13.021], [0.644, 3.569, 8.931], [4.739, 2.2, 7.777], [10.146, 8.079, 6.649], [4.772, 8.794, 7.038], [5.606, 5.191, 14.01], [6.522, 4.073, 8.111], [7.016, 1.912, 6.499], [3.622, 9.763, 9.216], [6.17, 6.789, 8.158], [5.712, 1.32, 10.952], [5.922, 2.996, 7.02], [5.887, 7.631, 6.785], [7.245, 1.597, 10.532], [8.675, 8.676, 7.133], [10.468, 0.321, 12.667], [8.685, 10.321, 7.182], [0.029, 1.421, 10.175], [0.257, 4.085, 6.324], [2.465, 3.141, 6.948], [8.671, 2.646, 13.619], [2.119, 8.528, 7.467], [7.323, 1.287, 8.948], [10.026, 3.853, 7.777], [3.101, 0.407, 6.881], [5.366, 3.873, 5.76], [4.333, 5.97, 11.276], [0.922, 7.451, 7.53], [7.756, 3.609, 12.675], [5.124, 6.054, 12.714], [9.201, 5.213, 8.178], [2.152, 4.034, 12.382], [5.31, 5.211, 10.211], [3.167, 1.871, 7.629], [7.318, 8.254, 6.295], [9.66, 2.42, 22.111], [8.305, 9.424, 23.571], [3.055, 5.92, 23.581], [8.305, 5.919, 23.573], [9.673, 5.919, 22.104], [7.004, 4.167, 23.21], [9.673, 9.421, 22.102], [9.284, 5.892, 20.096], [4.049, 0.537, 17.819], [4.24, 2.385, 19.826], [1.758, 7.669, 23.211], [7.01, 7.67, 23.202], [4.372, 4.135, 17.826], [8.247, 0.684, 21.621], [5.855, 2.422, 23.639], [0.246, 6.108, 17.339], [8.14, 7.518, 19.53], [2.997, 4.162, 21.63], [6.866, 9.133, 19.43], [1.75, 0.672, 23.218], [4.461, 7.736, 14.974], [4.201, 9.488, 19.956], [0.56, 3.188, 15.769], [9.326, 8.329, 13.041], [5.32, 9.283, 18.195], [0.603, 2.42, 23.64], [5.526, 4.167, 21.826], [5.635, 2.487, 18.153], [3.019, 4.096, 19.428], [4.421, 5.92, 22.108], [0.277, 4.167, 21.828], [5.865, 5.925, 23.631], [9.606, 4.471, 17.971], [9.404, 2.44, 19.889], [3.009, 7.672, 21.627], [5.525, 0.674, 21.826], [4.408, 2.421, 22.118], [1.247, 6.761, 18.946], [2.748, 0.693, 19.551], [3.838, 5.921, 19.954], [5.866, 9.418, 23.632], [3.273, 2.045, 15.892], [5.536, 7.672, 21.814], [9.534, 0.616, 18.021], [7.004, 0.673, 23.21], [6.921, 2.393, 19.674], [4.42, 9.422, 22.11], [0.091, 9.401, 18.208], [3.046, 2.423, 23.599], [2.824, 7.682, 19.52], [8.248, 4.161, 21.622], [8.191, 4.234, 19.404], [0.614, 5.923, 23.635], [1.616, 9.487, 19.554], [3.054, 9.423, 23.582], [1.716, 2.385, 19.619], [0.277, 0.674, 21.827], [2.996, 0.684, 21.632], [2.483, 7.925, 15.525], [0.912, 8.377, 16.722], [1.752, 4.167, 23.217], [8.297, 2.422, 23.59], [3.718, 8.1, 17.762], [0.287, 7.671, 21.818], [1.844, 6.064, 15.975], [8.26, 7.672, 21.617], [8.175, 0.698, 19.509], [9.988, 4.071, 14.39], [9.382, 9.42, 19.978], [0.613, 9.417, 23.634], [7.025, 3.833, 17.646], [6.216, 0.578, 13.37], [6.758, 0.593, 17.878], [5.959, 1.966, 16.012], [4.719, 2.286, 14.246], [6.924, 5.975, 19.061], [0.124, 7.708, 11.493], [6.0, 5.559, 17.123], [6.232, 7.671, 16.955], [6.7, 5.916, 14.961], [1.708, 4.323, 17.93], [2.755, 10.07, 15.411], [1.962, 10.164, 13.208], [8.186, 0.353, 15.534], [1.683, 8.178, 13.786], [1.592, 0.685, 17.571], [9.633, 5.768, 15.43], [0.233, 2.594, 18.012], [8.298, 10.239, 13.544], [8.429, 6.863, 14.096], [2.628, 4.11, 15.923], [6.197, 3.764, 13.304]]}, "structure_after_r2SCAN": {"cell_angstrom": [10.5, 10.5, 29.0], "elements": "O Si O O O O Si O O O Si O O O Si O O Si O Si O Si O O O Si O Si Si O Si Si O O O O Si O O O O O Si O O O O O Si Si Si Si O O O O O O O O Si O O Si Si Si O O Si O Si O Hf O O O Hf Hf Hf O O O Hf Hf O O O Hf Hf O O Hf O O O O Hf O O Hf Hf Hf O O O O O O Hf O Hf O O O O O Hf O Hf Hf O Hf O Hf O O O O O O Hf O Hf O O O O O Hf Hf O O O O O O Tm O Tm In O O O O Tm O O O O Tm Tm In Tm O", "tags": "10101111011001011011101010001011110111000010000100101010010000010110110022222221112212211212111112211222112221112121212121212121221122121211121111111111111111111111", "positions_angstrom": [[8.854, 7.546, 17.661], [9.276, 6.598, 9.077], [2.087, 9.108, 11.254], [2.996, 5.014, 5.36], [7.346, 3.052, 11.093], [4.385, 4.705, 15.169], [6.442, 0.547, 16.039], [9.943, 9.319, 10.458], [1.563, 6.036, 7.091], [9.113, 6.402, 10.64], [9.801, 0.257, 11.049], [9.256, 2.443, 7.644], [2.486, 1.594, 9.084], [6.75, 8.484, 14.209], [8.118, 1.306, 7.533], [8.155, 0.579, 11.292], [2.724, 5.182, 11.336], [5.619, 5.34, 8.631], [4.736, 9.31, 11.581], [3.515, 8.878, 10.571], [5.31, 9.834, 15.829], [3.418, 9.474, 7.614], [1.698, 2.805, 11.274], [8.483, 7.932, 8.558], [3.574, 0.89, 12.652], [4.455, 5.193, 6.062], [5.246, 6.572, 5.7], [1.819, 4.564, 6.427], [4.984, 0.323, 12.06], [4.248, 5.209, 7.72], [2.55, 0.645, 16.359], [1.218, 2.332, 9.809], [2.844, 3.624, 13.518], [8.182, 5.024, 12.851], [0.328, 7.123, 9.023], [3.798, 7.297, 10.362], [5.523, 8.272, 15.225], [0.567, 4.651, 12.835], [0.644, 3.569, 8.931], [4.739, 2.2, 7.777], [10.146, 8.079, 6.649], [4.772, 8.794, 7.038], [5.31, 5.218, 13.927], [6.522, 4.073, 8.111], [7.016, 1.912, 6.499], [3.622, 9.763, 9.216], [6.17, 6.789, 8.158], [5.553, 1.173, 10.799], [5.922, 2.996, 7.02], [5.887, 7.631, 6.785], [7.088, 1.557, 10.498], [8.675, 8.676, 7.133], [10.308, 0.359, 12.608], [8.685, 10.321, 7.182], [-0.048, 1.361, 10.072], [0.257, 4.085, 6.324], [2.465, 3.141, 6.948], [8.386, 2.649, 13.544], [2.119, 8.528, 7.467], [7.323, 1.287, 8.948], [10.026, 3.853, 7.777], [3.101, 0.407, 6.881], [5.366, 3.873, 5.76], [4.143, 5.936, 11.147], [0.922, 7.451, 7.53], [7.458, 3.611, 12.611], [4.807, 6.048, 12.635], [9.201, 5.213, 8.178], [1.965, 4.063, 12.254], [5.239, 5.194, 10.193], [3.167, 1.871, 7.629], [7.318, 8.254, 6.295], [9.184, 2.324, 21.898], [7.829, 9.328, 23.359], [2.578, 5.824, 23.368], [7.829, 5.823, 23.36], [9.197, 5.822, 21.891], [6.527, 4.071, 22.998], [9.196, 9.325, 21.89], [8.855, 5.793, 19.858], [3.693, 0.497, 17.61], [3.799, 2.279, 19.669], [1.282, 7.573, 22.998], [6.534, 7.574, 22.99], [3.831, 3.945, 17.645], [7.77, 0.588, 21.408], [5.379, 2.326, 23.426], [-0.228, 5.937, 17.152], [7.7, 7.432, 19.306], [2.52, 4.066, 21.417], [6.415, 9.033, 19.236], [1.274, 0.576, 23.006], [4.102, 7.72, 14.768], [3.753, 9.389, 19.731], [0.272, 3.206, 15.6], [9.112, 8.336, 12.994], [4.913, 9.214, 17.976], [0.126, 2.324, 23.428], [5.049, 4.071, 21.614], [5.196, 2.38, 17.996], [2.551, 3.997, 19.255], [3.944, 5.824, 21.896], [-0.199, 4.071, 21.615], [5.389, 5.829, 23.418], [9.108, 4.326, 17.724], [8.965, 2.354, 19.672], [2.533, 7.576, 21.414], [5.048, 0.578, 21.614], [3.932, 2.325, 21.905], [0.689, 7.051, 18.597], [2.324, 0.636, 19.325], [3.302, 5.854, 19.726], [5.39, 9.322, 23.42], [2.937, 2.008, 15.633], [5.059, 7.575, 21.602], [9.188, 0.469, 17.871], [6.527, 0.577, 22.997], [6.49, 2.285, 19.49], [3.944, 9.326, 21.898], [-0.312, 9.171, 17.99], [2.57, 2.327, 23.386], [2.385, 7.66, 19.293], [7.771, 4.065, 21.409], [7.731, 4.132, 19.193], [0.137, 5.827, 23.422], [1.194, 9.47, 19.341], [2.578, 9.327, 23.37], [1.266, 2.314, 19.426], [-0.2, 0.578, 21.615], [2.519, 0.588, 21.419], [2.098, 7.869, 15.355], [0.457, 8.512, 16.329], [1.276, 4.071, 23.004], [7.821, 2.326, 23.377], [3.275, 8.042, 17.527], [-0.189, 7.574, 21.605], [1.454, 6.037, 15.854], [7.784, 7.576, 21.404], [7.786, 0.582, 19.297], [9.745, 4.072, 14.19], [8.926, 9.273, 19.776], [0.136, 9.321, 23.421], [6.516, 3.787, 17.499], [6.019, 0.622, 13.267], [6.367, 0.5, 17.71], [5.628, 1.926, 15.866], [4.459, 2.267, 14.086], [6.454, 5.905, 18.877], [0.08, 7.695, 11.553], [5.591, 5.536, 16.919], [5.823, 7.655, 16.761], [6.442, 5.939, 14.821], [1.199, 4.384, 17.842], [2.468, 10.016, 15.23], [1.787, 10.161, 13.083], [7.867, 0.32, 15.444], [1.394, 8.112, 13.56], [1.263, 0.73, 17.334], [9.327, 5.728, 15.256], [-0.19, 2.47, 17.806], [8.109, 10.226, 13.459], [8.123, 6.868, 13.934], [2.338, 4.106, 15.85], [5.905, 3.786, 13.244]]}, "notes_on_the_results": {"known_limit": "Where our DFT code holds a lanthanide's 4f shell in the core, it uses pslibrary's PAW files with an added f projector. That projector was set by agreement with VASP, so a repeat in VASP isn't wholly independent. "}, "run_times": ["melt and quench of 2 cells with the learned potential PET-MAD, 64 runs (164 atoms): 2,062 to 6,628 s each on 4 vCPUs (AMD EPYC, Intel Xeon).", "r²SCAN relaxation in our DFT code, 128 runs (164 atoms): 166 to 1,168 s each on 16 vCPUs (AMD EPYC, Intel Xeon).", "HSE06 single point in our DFT code, 4 runs (164 atoms): 522 to 1,091 s each on 16 vCPUs (AMD EPYC, Intel Xeon)."]}